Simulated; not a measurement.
{"title": "A matched pair for the selective deposition of Mo: MoCl₅, with no inhibitor, on Cu(100) and on SiO₂", "precursor": "MoCl₅ [molybdenum pentachloride]", "co-reactant": "H₂ [hydrogen]", "series": ["Selective deposition: MoCl₅ [molybdenum pentachloride], with no inhibitor, on two surfaces. The first is each member in turn, and the second is amorphous SiO₂ with 4.1 OH per nm²", "Selective deposition: each precursor, with no inhibitor, on two surfaces. The first is bare Cu(100), and the second is amorphous SiO₂ with 4.1 OH per nm²"], "method": "Plane-wave PAW DFT, on periodic slabs. Learned potentials quenched any glass and proposed the poses and paths, and r²SCAN+rVV10 refined the lowest, so it gives the structures, bond lengths and charges. The other functionals' energies are single points on those structures, with hybrids only where the slab has a gap. A lower pose or path may exist, and only a few sorts of first reaction were searched.", "known_errors": "Such calculations failed our test of whether they predict a measured selectivity. A kinetic rule, which we fixed beforehand, turned their energies into a call of growth on one surface, on the other, or with no selectivity. It was right for 22 of 50 published cases (44%), where always saying “no selectivity” is right for 25. Of the 25 selective cases it got 6 and had 3 backwards, and it called 9 of the other 25 selective. Where all the functionals agreed it was right for 19 of 38. On 24 further cases it got 11, as does that same guess. This tests the slabs, the energies and that rule together, and says nothing of any one energy's accuracy. The simpler comparisons of rates that are given here weren't tested themselves, and neither they nor the methods' agreement should be read as a forecast of whether or where a film grows. Each surface is one small, ideal patch, which is taken to stay as it is. A rate is that of the most reactive site that was found, however scarce, so a face with few such sites can seem as reactive as one with many. Steps, grain boundaries, dirt, later reactions, the precursor's decomposition in the gas and the growth of nuclei are left out, so a ratio of first steps' rates isn't a film's selectivity. This method's transition states missed our check against measurements: r²SCAN+rVV10 put 18 of 19, mostly of small molecules on silicon and metals, lower against the gas than experiments do, and was off by 0.38 eV on average (76% of their mean size, or 3.7 decades in a rate at 250 °C), and rev-vdW-DF2 by 0.30 eV (59%). A second check judged r²SCAN+rVV10's mean errors by pass marks that we fixed beforehand. Its measurements are mostly of small molecules, and its desorptions mostly of weakly bound ones, near 200 K. The 55 free-energy barriers to desorption from metals were 22% off, mostly too high, which passes, but is no better than guessing one value for all (rev-vdW-DF2 was 30% off, mostly too low, and misses). Without Au and Ag r²SCAN+rVV10's error is 32%, which would miss. The 31 on bare oxides and graphite were 18% off, which passes (rev-vdW-DF2 was 29% off, and misses). The 20 prefactors of desorption were 1.5 decades off, mostly too high, which only just passes, but is no better than guessing one value for all. The 16 free-energy barriers to a first reaction on metals were 26% off, mostly too low, which misses (rev-vdW-DF2 was 26% off, mostly too low, and misses). The 14 free-energy barriers to a layer's decomposition on metals were 51% off, mostly too high, which misses, and is no better than guessing one value for all (rev-vdW-DF2 was 50% off, and misses). The worst was four times too high, in a perfect layer that left its fragments no free site, and 3 more layers gave no value. The 10 chances that a precursor reacts at a collision were 4.2 decades off, too high in 8, which misses, and is no better than guessing one value for all (rev-vdW-DF2 was 4.0 decades off, too high in 8, and misses). About half of those references are our estimates from the dose that saturates a face, whereas the calculation is for its best site. The 12 chances that H₂ or CH₄ reacts at a collision with a metal were 1.6 decades off, too high in 12, which passes (rev-vdW-DF2 was 1.0 decades off, too high in 10, and passes). The 43 full layers' densities were 27% off, which misses. On metals the outcome was right for 42 of 43 molecules that react on heating, and 18 of 27 that leave whole, which misses. Another 5 of its slowest cases hadn't ended. No rate was checked for a precursor of Mo, Ru or Hf, on a native oxide, or for any precursor on a layer. The SiO₂ slab isn't in its lowest form. The values here count from the slab as it was prepared, unless they say otherwise.", "definitions": "Energies are electronic ones, in eV, with no zero-point term. A binding energy, a top and a reaction energy count from the surface and the molecule apart, and are negative where they lie lower. A reaction's top is its highest saddle, or what stands in for one, and its products may lie higher still. Its barrier is that top above the whole molecule's bound state, as it's given. No barrier was searched between that state and the gas or a path's start, so the desorption barrier is taken as the binding's size. A reaction's values are those of the site where its path was followed, and its product may lie lower at another. A table of the fastest reaction's rates takes each method's own fastest at each temperature. A star marks what is bound to the surface, and ·H a molecule or ligand that has taken up a hydrogen.", "rates": {"about": "Rates are by transition-state theory, from each named method's energies on r²SCAN+rVV10's structures, with a value for each temperature. The spread is the range of the methods' logarithms. rev-vdW-DF2 and optB88-vdW are close kin, so their agreement shows little. Gases are ideal, with their translation, rigid rotation, symmetry number and spin. Calculated vibrations are r²SCAN+rVV10's harmonic ones, of the whole molecule and of the surface's light atoms that it engages. A small imaginary one counts as real, and any under 50 cm⁻¹ is raised to that. Estimated vibrations come from a rule of ours, which turns a gas's rigid motions into soft vibrations and is fitted to calculated ones, so their prefactors are only typical ones. On 919 calculated states, most of them outside that fit, it misses the free energy's thermal part by 12% on average (about 13-fold in a rate at 280 °C), and by far more with bulky ligands, so it's shifted to match a like calculated state where there is one. Where H₂ meets a precursor's fragment, the estimate for a top or an added product is instead the median of the like calculated ones, which misses those by 7% on average. Every site is taken to cover 0.2 nm², to match the calculated one, to ignore its neighbours and to trap each molecule that strikes it while it's empty. Desorption follows from that by detailed balance. “At once” marks a constant over kT/h, about 10¹³ s⁻¹, where this theory fails and no spread is given. A reaction's rate is how fast an unreacted site is converted for good, if that were its only reaction. A product can fall back until its by-product leaves, or until a further step uses it up, which is assumed to take a second. Only the time that a site spends unreacted is counted, so a rate can exceed that step's. An H atom that splits off an arriving molecule on a metal is assumed not to return. The rate includes the wait for a molecule, so it can't exceed the collisions, and methods that all reach that limit may still differ on the barrier. Tunnelling, other conformers and a weakly bound molecule's free gliding are left out, so the spread isn't the whole error. These are single steps on an ideal face, and not rates of growth.", "celsius": [250, 400, 550], "pressures_Pa": {"precursor": 10, "co-reactant": 100}}, "surfaces": {"Cu(100)": {"is": "bare Cu(100)", "work_function_eV": {"r²SCAN+rVV10": 4.66}}, "SiO₂": {"is": "amorphous SiO₂ with 4.1 OH per nm²", "note": "This is one patch of 1.5 nm² of one glass, whose sites differ from each other and from other patches'. It has strained small rings, and hollows about 5 Å deep.", "slab's_band_edges_from_the_vacuum_eV": {"r²SCAN+rVV10": {"highest_filled": -8.15, "lowest_empty": -1.93}, "HSE06-D3(BJ)": {"highest_filled": -9.09, "lowest_empty": -1.75}}}}, "precursor_on_the_clean_surfaces": {"Cu(100)": {"cell": "1.01 nm², 64 atoms before the gas, 4×4 k-points and 510 eV", "whole_molecule": {"held_by": "6 bonds between its Cl and the face's Cu and 4 bonds between its Mo and the face's Cu", "shortest_distances_Å": {"its Cl to the face's Cu": 2.28, "its Mo to the face's Cu": 2.75}, "its_most_stretched_bond": "Mo–Cl, by 14%", "bader_charge_of_the_bound_molecule_e": -1.25, "binding_energy_eV": {"r²SCAN+rVV10": -4.44, "rev-vdW-DF2": -3.18, "optB88-vdW": -3.24, "spread": "1.26 eV (28%)"}, "vibrations": "calculated", "desorption": {"log10_prefactor_per_second_at_400_C": 17.2, "log10_rate_constant_per_second": {"r²SCAN+rVV10": [-24.3, -15.0, -9.2], "rev-vdW-DF2": [-12.1, -5.5, -1.4], "optB88-vdW": [-12.7, -6.0, -1.8], "spread": [12.2, 9.5, 7.8]}}}, "fastest_reaction_by_r²SCAN+rVV10_at_400_C": {"equation": "MoCl₅ → MoCl₄* + Cl*", "doubts": ["Some of these results are doubtful; see the notes after them."], "sort": "scission of its Mo–Cl bond", "lengths_at_its_top_Å": {"Mo–Cl, parting": 3.61}, "bader_charge_of_the_gas's_atoms_at_its_end_e": -1.66, "barrier_eV": {"r²SCAN+rVV10": 0.25, "rev-vdW-DF2": 0.22, "optB88-vdW": 0.23, "spread": "0.03 eV (12%)"}, "top_eV": {"r²SCAN+rVV10": -4.2, "rev-vdW-DF2": -2.96, "optB88-vdW": -3.01, "spread": "1.24 eV (30%)"}, "reaction_energy_eV": {"r²SCAN+rVV10": -4.84, "rev-vdW-DF2": -3.41, "optB88-vdW": -3.47, "spread": "1.43 eV (30%)"}, "vibrations": "calculated", "log10_prefactor_per_second_at_400_C": 12.9, "notes_on_the_results": {"doubts": ["By r²SCAN+rVV10 at 400 °C its product mostly falls back, so its rate rests on the assumed further step, and would be higher if that is quicker, as when its parts move apart on the metal or one of them desorbs.", "Its saddle is very loose, or another motion's."]}}, "log10_rate_of_the_fastest_reaction_per_site_per_second": {"r²SCAN+rVV10": [3.9, 3.3, 2.8], "rev-vdW-DF2": [2.6, 2.1, 1.8], "optB88-vdW": [2.6, 2.1, 1.8], "spread": [1.3, 1.2, 1.0]}}, "SiO₂": {"cell": "1.45 nm², 101 atoms before the gas, 1×1 k-points and 540 eV", "whole_molecule": {"held_by": "1 bond between its Mo and the face's O and 1 hydrogen bond between its Cl and the face's H", "shortest_distances_Å": {"its Mo to the face's O": 2.28, "its Cl to the face's H": 2.11}, "bader_charge_of_the_bound_molecule_e": -0.04, "binding_energy_eV": {"r²SCAN+rVV10": -1.08, "rev-vdW-DF2": -0.9, "optB88-vdW": -1.18, "HSE06-D3(BJ)": -1.15, "spread": "0.28 eV (26%)"}, "vibrations": "calculated", "desorption": {"log10_prefactor_per_second_at_400_C": 17.6, "log10_rate_constant_per_second": {"r²SCAN+rVV10": [8.3, 10.4, 11.7], "rev-vdW-DF2": [10.0, 11.7, 12.8], "optB88-vdW": [7.4, 9.7, 11.1], "HSE06-D3(BJ)": [7.6, 9.9, 11.3], "spread": [2.6, 2.0, 1.7]}}}, "fastest_reaction_by_r²SCAN+rVV10_at_400_C": {"equation": "O–H* + MoCl₅ → O–MoCl₄* + HCl", "doubts": ["Some of these results are doubtful; see the notes after them."], "sort": "exchange of its Cl with the face's O–H", "lengths_at_its_top_Å": {"O–H, parting": 1.83, "H–Cl, forming": 1.31, "Mo–O, forming": 1.96}, "barrier_eV": {"r²SCAN+rVV10": 0.66, "rev-vdW-DF2": 0.6, "optB88-vdW": 0.56, "HSE06-D3(BJ)": 0.64, "spread": "0.10 eV (15%)"}, "reaction_energy_with_the_by_product_in_the_gas_eV": {"r²SCAN+rVV10": -0.2, "rev-vdW-DF2": -0.15, "optB88-vdW": -0.4, "HSE06-D3(BJ)": -0.35, "spread": "0.25 eV (125%)"}, "the_same_with_the_product_settled_to_a_lower_form_which_the_rates_do_not_use_eV": {"r²SCAN+rVV10": -0.67, "rev-vdW-DF2": -0.5, "optB88-vdW": -0.65, "HSE06-D3(BJ)": -0.72, "spread": "0.22 eV (33%)"}, "desorption_barrier_of_the_by_product_eV": {"r²SCAN+rVV10": 0.34, "rev-vdW-DF2": 0.31, "optB88-vdW": 0.4, "HSE06-D3(BJ)": 0.37, "spread": "0.09 eV (26%)"}, "vibrations": "calculated", "log10_prefactor_per_second_at_400_C": 13.3, "notes_on_the_results": {"doubts": ["Another proposed path, which might be lower, came to nothing in DFT."]}}, "log10_rate_of_the_fastest_reaction_per_site_per_second": {"r²SCAN+rVV10": [3.1, 2.3, 1.8], "rev-vdW-DF2": [2.2, 1.6, 1.2], "optB88-vdW": [4.1, 3.7, 3.1], "HSE06-D3(BJ)": [3.8, 3.0, 2.4], "spread": [1.9, 2.1, 1.9]}, "other_reactions": [{"equation": "MoCl₅ → MoCl₄* + Cl*", "no_result": "DFT followed it, but its top, its product or its rate was unsound, so its values are left out. As calculated it wasn't clearly faster than those that are given, though it might be."}]}}, "co_reactant_on_the_clean_surface": {"Cu(100)": {"cell": "1.01 nm², 64 atoms before the gas, 4×4 k-points and 510 eV", "whole_molecule": {"held_by": "no bond or hydrogen bond, going by distances", "shortest_distances_Å": {"its H to the face's Cu": 1.81}, "its_most_stretched_bond": "H–H, by 6%", "bader_charge_of_the_bound_molecule_e": -0.02, "binding_energy_eV": {"r²SCAN+rVV10": -0.08, "rev-vdW-DF2": 0.05, "optB88-vdW": 0.08, "spread": "0.16 eV"}, "vibrations": "calculated", "desorption": {"log10_rate_constant_per_second": {"r²SCAN+rVV10": ["at once", "at once", "at once"], "rev-vdW-DF2": ["at once", "at once", "at once"], "optB88-vdW": ["at once", "at once", "at once"]}}}, "fastest_reaction_by_r²SCAN+rVV10_at_400_C": {"equation": "H₂ → H* + H*", "doubts": ["Some of these results are doubtful; see the notes after them."], "sort": "scission of its H–H bond", "lengths_at_its_top_Å": {"H–H, parting": 1.08}, "bader_charge_of_the_gas's_atoms_at_its_end_e": -0.6, "barrier_eV": {"r²SCAN+rVV10": 0.32, "rev-vdW-DF2": 0.39, "optB88-vdW": 0.46, "spread": "0.14 eV (44%)"}, "top_eV": {"r²SCAN+rVV10": 0.23, "rev-vdW-DF2": 0.44, "optB88-vdW": 0.54, "spread": "0.31 eV (135%)"}, "reaction_energy_eV": {"r²SCAN+rVV10": -0.64, "rev-vdW-DF2": -0.31, "optB88-vdW": -0.18, "spread": "0.46 eV (72%)"}, "vibrations": "calculated", "log10_prefactor_per_second_at_400_C": 12.0, "notes_on_the_results": {"doubts": ["By r²SCAN+rVV10 at 400 °C its H could return within a second, so its rate holds only if that H is carried off."]}}, "log10_rate_of_the_fastest_reaction_per_site_per_second": {"r²SCAN+rVV10": [2.3, 2.7, 2.9], "rev-vdW-DF2": [0.2, 1.1, 1.7], "optB88-vdW": [-0.7, 0.4, 1.1], "spread": [3.0, 2.3, 1.8]}}}, "comparison": {"about": "These are calculated steps on ideal slabs, and no forecast of whether or where a film grows, even where the methods agree. A rule that we built on such steps called 22 of 50 published cases of selective deposition rightly (44%), where always saying “no selectivity” gets 25. What follows comes from the same states as the rates above. The precursor's uptake is how often an empty site gains it for at least a second. Where the bound molecule stays that long, every collision is assumed to count, less any that a calculated saddle before that state turns back. Otherwise it's the collisions times the chance of its likeliest reaction that leaves its central atom there. It has a range where a product can fall back or carry that atom off, or where the whole molecule, if it ignored its neighbours, would fill most sites but leaves within a second, as the further step that uses that state up takes a second or no time. Where r²SCAN+rVV10 has a by-product leave within that second, its calculated exit is the further step, and gives no range.", "log10_of_the_precursor's_uptake_on_Cu(100)_over_that_on_SiO₂": {"r²SCAN+rVV10": [1.0, 1.8, 2.2], "rev-vdW-DF2": [2.0, 2.5, 2.8], "optB88-vdW": [0.0, 0.4, 1.0], "spread": [2.0, 2.1, 1.8]}, "at_400_C": "By r²SCAN+rVV10, on Cu(100) the precursor binds by 4.4 eV and stays, and is assumed to be taken up at every collision, which is an upper limit, as any barrier on its way in is left out. On SiO₂ the precursor is taken up by reacting (O–H* + MoCl₅ → O–MoCl₄* + HCl), at about 10^2 s⁻¹. On SiO₂ that reaction may have an easier way than the one that is given, so the rate may be too low. Its calculated uptake is at least tenfold faster on Cu(100) by r²SCAN+rVV10 and rev-vdW-DF2, but within tenfold on the two by optB88-vdW. It's over 1 s⁻¹ on both by all 3 methods."}, "run_times": {"about": "Measured hours of all the calculations that this pair draws on, most of which other records share. A card is a GPU.", "programs": ["dft", "dft", "PET-MAD-S 1.6.0", "simple-dftd3 1.7"], "r²SCAN+rVV10": {"core_hours": 725.33}, "rev-vdW-DF2": {"core_hours": 35.58}, "optB88-vdW": {"core_hours": 37.62}, "HSE06-D3(BJ)": {"core_hours": 6.76, "card_hours": 0.06}, "ωB97M-V": {"core_hours": 2.57}, "searches, and other runs": {"core_hours": 81.23, "card_hours": 0.06}}}